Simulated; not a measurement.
{"formula": "Ba3Ge2P4", "space_group": "C2/c", "property": "band gap under pressure", "method": {"name": "r²SCAN+rVV10, from cells of slightly less and more volume with the shape and atoms relaxed, at 0 K", "program": "dft", "known_error": "In our tests of r²SCAN on nine mostly stiff crystals without moments, the gap's dE/d ln V was on average 1.0 eV from the measured one and its dE/dP 7 meV per GPa, though a soft crystal's error per GPa can be many times that."}, "caution": "The crystal's structure or ground state is in some doubt; see the notes after the results.", "values": {"gap_slope_with_pressure_meV_per_GPa": -38.1, "gap_slope_with_log_volume_eV": 1.71, "least_direct_gap_slope_with_log_volume_eV": 2.5, "hydrostatic_bulk_modulus_GPa": 45.0}, "structure": {"cell": {"a": 9.5, "b": 17.186, "c": 7.557, "beta": 122.03}, "sites": [["Ba", "4e", 0, 0.0578, 0.25], ["Ba", "4e", 0, 0.5648, 0.25], ["Ba", "4e", 0, 0.8093, 0.25], ["Ge", "8f", 0.154, 0.3203, 0.3452], ["P", "8f", 0.2449, 0.1978, 0.2912], ["P", "8f", 0.2448, 0.4294, 0.2547]], "relaxed_in": "r²SCAN+rVV10", "starting_structure": "a guess, made by putting other elements into another crystal's structure, and relaxing or resizing it with learned potentials"}, "ground_state": {"method": "r²SCAN+rVV10", "program": "dft", "energy_above_hull_meV_per_atom": 5, "band_gap_eV": 0.79, "magnetic_order": "none"}, "notes_on_the_results": {"notes": ["With 2% less and more volume (steps of 0.02 in ln V), and the shape and atoms relaxed, the pressure changes by +0.94 and −0.86 GPa, which is a bulk modulus of 45.0 GPa. Each 1% of volume changes a by 0.30%, b by 0.32% and c by 0.41%, and the angles too.", "The r²SCAN+rVV10 gap changes by −35 meV when squeezed and by +33 meV when stretched, so dE/d ln V is 1.71 eV and dE/dP is −38.1 meV per GPa.", "The least direct gap changes by −52 meV when squeezed and by +49 meV when stretched, so its dE/d ln V is 2.50 eV and its dE/dP is −55.6 meV per GPa.", "The remaining notes are on the crystal's structure and ground state.", "At its size, the gap in r²SCAN+rVV10 is typically 20 to 40% too narrow, by our tests, and can be under half the real one."]}, "run_times": {"this_property": ["r²SCAN+rVV10 relaxation in a fixed cell, 7 runs (18 atoms, 80 k-points): from 10 s (1 step) to 67 s (4 steps) on 16 vCPUs, summing to 4.4 min.", "r²SCAN+rVV10 single point with band energies, 3 runs (18 atoms, 48 k-points, bands at 41 k-points): 19 to 35 s each on 16 vCPUs (Intel Xeon), summing to 76 s.", "Together these used 90 vCPU-minutes."]}}